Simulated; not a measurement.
{"formula": "SrCaSn2O6", "space_group": "Pmn2_1", "property": "second-order optical susceptibility", "method": {"name": "r²SCAN perturbation theory to third order, for the electrons at low frequency with the ions held", "program": "The DFT code, with our own scripts for the figures over directions", "known_error": "In our tests on 17 crystals with gaps over 1.5 eV in r²SCAN, a main entry was typically 15% from the one measured with infrared light and at worst 3 times it, in NaNO₂, and small entries were far rougher."}, "notes": ["The response has local fields but no excitons, and keeps r²SCAN's own gap, which is about 2.9 eV on its k-mesh, though a mesh can miss the band edges.", "d is half of χ⁽²⁾, in Voigt's notation with x, y and z along a, b and c. Symmetry, and Kleinman's at low frequency, gives the entries that aren't listed, and all change sign in the inverted crystal.", "A powder's d is Kurtz and Perry's root mean square over orientations, which ignores phase matching. The largest d is a size, without its sign.", "Miller's ratio is the powder's d over the cube of the mean linear susceptibility.", "Where a cation has a lone pair, as Pb, Bi and Sn can, r²SCAN can greatly overstate the polar distortion, as it did in PbTiO₃ and Sn₂P₂S₆.", "The values leave out spin–orbit coupling.", "The remaining notes are on the crystal's structure and ground state.", "The gap in r²SCAN is typically 20 to 30% too narrow, by our tests."], "values": {"powder_d_pm_per_V": 0.35, "largest_d_with_pump_and_harmonic_polarised_alike_pm_per_V": 0.85, "light_polarised_for_that_d": "along c", "d_pm_per_V": {"d33": 0.85, "d32": -0.11, "d31": -0.08}, "refractive_indices_for_light_polarised": {"along a": 1.987, "along b": 1.994, "along c": 1.994}, "miller_ratio_pm_per_V": 0.013}, "structure": {"cell": {"a": 7.989, "b": 5.718, "c": 5.622}, "sites": [["Sr", "2a", 0, 0.218, 0], ["Ca", "2a", 0, 0.698, 0.4785], ["Sn", "4b", 0.2493, 0.7526, 0.9925], ["O", "2a", 0, 0.2821, 0.5675], ["O", "2a", 0, 0.7719, 0.8938], ["O", "4b", 0.2009, 0.9524, 0.2926], ["O", "4b", 0.2068, 0.4676, 0.2087]], "relaxed_in": "r²SCAN", "starting_structure": "a calculated one from the Open Quantum Materials Database"}, "ground_state": {"method": "r²SCAN", "program": "dft", "energy_above_hull_meV_per_atom": 10, "magnetic_order": "none"}, "run_times": {"this_property": ["r²SCAN DFPT Raman tensors and χ⁽²⁾ with their ground state (20 atoms, 48 k-points, further k-points of its own for the field's response): 4.1 min on 16 vCPUs (Intel Xeon)."]}}